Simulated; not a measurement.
{"formula": "MgGeP2", "space_group": "I-42d", "property": "core-level binding energy in X-ray photoemission", "of": {"line": "Ge 3d5/2"}, "method": {"name": "HSE06 without the valence electrons' spin–orbit coupling, with a core electron taken out of one atom in a supercell of 64 atoms, and the valence electrons relaxed (ΔSCF)", "program": "dft", "known_error": "In our tests without moments, this calculation in HSE06 put 15 measured lines of elements past Ti too low by 0.4 to 2.8 eV, so only differences between one element's crystals should be set against measurements."}, "notes": ["The hole leaves the supercell charged. The DFT code adds 0.22 eV for its periodic images, with the electrons' permittivity of 8.2 to 8.8 that it gives in r²SCAN.", "Counted from the valence band's top, an energy tells as much of that top as of the atom's charge, and a spectrum that is counted from the Fermi level would lie higher.", "The energies are the calculation's own, with no measured line to set their scale. In the supercell, the DFT code's search for a lower state of the electrons was off. Satellites, vibrations and surfaces are left out.", "The remaining notes are on the crystal's structure and ground state.", "The gap in r²SCAN is typically 20 to 30% too narrow, by our tests."], "structure": {"cell": {"a": 5.766, "c": 10.611}, "sites": [["Mg", "4a", 0, 0, 0], ["Ge", "4b", 0, 0, 0.5], ["P", "8d", 0.2805, 0.25, 0.125]], "relaxed_in": "r²SCAN", "starting_structure": "a calculated one from the Materials Project"}, "values": {"binding_energy_from_the_valence_band_top_eV": 29.01, "counted_from": "the valence band's top"}, "ground_state": {"method": "r²SCAN", "program": "dft", "energy_above_hull_meV_per_atom": 4, "magnetic_order": "none"}, "notes_on_the_results": {"notes": ["The same calculation in plain r²SCAN gives 30.08 eV. Part of that difference is the core's own, and alike in all of the element's crystals."]}, "run_times": {"this_property": ["HSE06 single point (8 atoms, 72 k-points): 20 s on 16 vCPUs (AMD EPYC).", "r²SCAN DFPT permittivity and Born charges with their ground state (8 atoms, 5×5×5 k-mesh, 6×6×6 k-mesh for the field's response in a reduced basis): 42 s on 16 vCPUs (AMD EPYC).", "pydefect, image-charge correction: 2 s on 4 vCPUs (AMD EPYC).", "HSE06 ΔSCF core-level binding energy from a ground state and a spin-polarised core-hole run (64 atoms, 9 k-points): 25 min on 32 vCPUs (AMD EPYC).", "r²SCAN single point (8 atoms, 72 k-points): 3 s on 4 vCPUs (AMD EPYC).", "r²SCAN ΔSCF core-level binding energy from a ground state and a spin-polarised core-hole run (64 atoms, 9 k-points): 46 s on 16 vCPUs (AMD EPYC).", "Together these used 14 vCPU-hours."]}}